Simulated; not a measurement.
{"formula": "WMoS4", "space_group": "P-3m1", "property": "point defect", "of": {"defect": "S vacancy", "site": ["S", "2d", "1/3", "2/3", 0.4377]}, "method": {"name": "DD-RSH-CAM supercell at one k-point, with the atoms held where r²SCAN+rVV10 left them after a search in PBEsol, and corrected for its size", "program": "VASP 6.6.1, with our DFT code for the band gap and the permittivities, and pydefect 0.10.1 for the correction", "known_error": "Seven anion vacancies' levels were 0.2 eV from measured ones on average."}, "caution": "Some of these results are doubtful; see the notes after them.", "structure": {"cell": {"a": 3.172, "c": 24.925}, "sites": [["W", "2d", "1/3", "2/3", 0.1253], ["Mo", "2d", "1/3", "2/3", 0.6247], ["S", "2d", "1/3", "2/3", 0.3128], ["S", "2d", "1/3", "2/3", 0.4377], ["S", "2d", "1/3", "2/3", 0.8121], ["S", "2d", "1/3", "2/3", 0.9374]], "relaxed_in": "r²SCAN+rVV10", "starting_structure": "a calculated one from the Alexandria database"}, "values": {"stable_charges": null, "transition_levels": null}, "ground_state": {"method": "r²SCAN+rVV10", "program": "our DFT code", "energy_above_hull_meV_per_atom": 0, "magnetic_order": "none"}, "notes_on_the_results": {"notes": ["Charges from +2 to −2 were calculated, in a supercell of 108 atoms whose images lie 9.5 Å apart. There, at one mean-value k-point, away from Γ, VASP relaxed eleven defect structures with PBEsol, and then, with r²SCAN+rVV10, the best at each charge that the defect held. A relaxation stops, often at its first step in the second functional, once it is predicted to gain under 4 meV more in the first or 8 meV in the second, and that gain is counted. One that runs out of steps may have up to 50 meV left. The size correction (after Kumagai and Oba) uses a static permittivity of 5.6 to 14.0 by axis. Of three sites it is on the one that is lowest at a charge of +2, by 0.01 and 0.23 eV in PBEsol. Its other charges were started only there, and on another site its levels may differ. Of the four sites that S has, only three were calculated.", "VASP then ran DD-RSH-CAM on three of the defect's structures and on the perfect cell, with the atoms held. Those are the states that were stable in r²SCAN or might become so, and the hybrid hasn't tested any other charge. The valence-band top is the perfect cell's highest level, moved by r²SCAN's step from its k-point to the true top, and the gap of 1.4 eV is DD-RSH-CAM's by our DFT code. These values leave out spin–orbit coupling, which narrows the ground state's gap by 0.02 eV. DD-RSH-CAM's share of exact exchange falls from 100% at short range to 9% at long range, which is the inverse of the crystal's electronic permittivity, and is half way between at 0.3 Å. Where a band edge is made of d levels whose shell isn't full, DD-RSH-CAM's gap can be far too wide: by 1 to 3 eV in the monoxides from MnO to NiO (Liu et al., 2020, J. Phys.: Condens. Matter 32, 015502). In our tests it is 0.7 eV too wide in TiO₂, whose shell is empty, and in LiCoO₂, whose cobalt has no moment, it is 6.5 eV where HSE06 gives 4.2.", "Its levels in DD-RSH-CAM aren't settled, since not every run finished soundly.", "Counting from the valence-band top, the study from r²SCAN+rVV10's energies, in HSE06's gap of 1.3 eV, has (0/−1) at 0.91 eV; (−1/−2) at 1.07 eV. That puts (0/−1) 0.44 eV and (−1/−2) 0.28 eV below HSE06's conduction-band bottom.", "These further numbers aren't settled. By DD-RSH-CAM's own states, at 0 and −1, (0/−1) lies 0.42 eV below the conduction-band bottom.", "The remaining notes are on the crystal's structure and ground state.", "The crystal's relaxation moved far from the starting structure.", "At its size, the gap in r²SCAN+rVV10 is typically 20 to 40% too narrow, by our tests, and can be under half the real one."]}, "run_times": {"this_property": ["Our DFT code, r²SCAN DFPT permittivity and Born charges with their ground state (12 atoms, 144 k-points, further k-points of its own for the field's response): 18 s on 16 vCPUs (AMD EPYC).", "Our DFT code, RPA@r²SCAN dielectric matrix at one q-point with its ground state (12 atoms, 9 k-points, 906 empty bands, 150 eV screening cutoff): 21 s on 16 vCPUs (AMD EPYC).", "Our DFT code, DD-RSH-CAM single point, 2 runs (12 atoms, 144 k-points): 1.9 to 2.2 min each on 16 vCPUs (AMD EPYC).", "Our DFT code, DD-RSH-CAM's screened stand-in single point with band energies (12 atoms, 144 k-points, bands at 1 k-point): 2.5 min on 16 vCPUs (AMD EPYC).", "Our DFT code, r²SCAN single point, 2 runs (12 atoms): 4 s (49 k-points) and 21 s (225 k-points) on 4 vCPUs.", "Our DFT code, r²SCAN single point with band energies (12 atoms, 144 k-points, bands at 122 k-points): 8 s on 16 vCPUs (AMD EPYC).", "Our DFT code, r²SCAN single point with band energies, 3 runs (12 atoms, 144 k-points): from 6 s (bands at 21 k-points) to 20 s (bands at 17 k-points) on 4 vCPUs, summing to 34 s.", "Our DFT code, HSE06 single point with band energies (12 atoms, 144 k-points, bands at 1 k-point): 1.9 min on 16 vCPUs (AMD EPYC).", "Our DFT code, HSE06 single point (12 atoms, 144 k-points): 61 s on 16 vCPUs (AMD EPYC).", "Our DFT code, r²SCAN DFPT Γ-point phonons, permittivity and Born charges with their ground state (12 atoms, 144 k-points, further k-points of its own for the field's response): 44 s on 16 vCPUs (AMD EPYC).", "pydefect, finite-size charge corrections, 12 runs: 2 to 4 s each on 4 vCPUs, summing to 38 s.", "Its runs, timed or not, include those on the perfect crystal, and the semilocal search for the defect's structures."]}}